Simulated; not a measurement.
{"formula": "ZnMn2O4", "space_group": "I4_1/amd", "property": "the optical frequencies, with the atoms that move in each", "method": {"name": "lattice dynamics at Γ, starting from the crystal as relaxed in optB86b-vdW", "program": "VASP 6.6.1", "run_in": "optB86b-vdW", "as_run": ["VASP calculated the vibrations at Γ from displacements in optB86b-vdW, for the relaxed crystal, in its magnetic order and averaged over that order's domains."], "in_general": "The harmonic frequencies at the zone centre of the primitive cell are calculated in the ground state's own method and magnetic order, for a metal or an insulator. They leave out the longitudinal shift, anharmonicity and the rest of the zone, so they can't show that a crystal is stable. Against 15 or more crystals' measurements, r²SCAN's and HSE06's highest frequency was typically 2 or 3% off, more if soft. Our DFT code gives the force constants, or VASP the forces on displaced atoms, from which our own scripts take them. The scripts impose the crystal's symmetry and the acoustic sum rule, and find the modes."}, "notes": ["VASP calculated the vibrations at Γ from displacements in optB86b-vdW, for the relaxed crystal, in its magnetic order and averaged over that order's domains."], "structure": {"origin_choice": 2, "cell": {"a": 5.706, "c": 9.273}, "sites": [["Zn", "4a", 0, 0.75, 0.125], ["Mn", "8d", 0, 0, 0.5], ["O", "16h", 0, 0.0244, 0.255]], "relaxed_in": "optB86b-vdW", "starting_structure": "a measured one from the Crystallography Open Database"}, "values": {"lowest_optical_vibration_at_Γ_in_cm⁻¹": 119, "highest_vibration_at_Γ_without_the_longitudinal_shift_in_cm⁻¹": 648}, "notes_on_the_results": {"notes": ["Optical vibrations at Γ in cm⁻¹, each with the element that has the largest share of its kinetic energy: 119 (×2, 67% Mn), 146 (×2, 68% Mn), 158 (82% Zn), 158 (52% Zn), 160 (×2, 89% Zn), 188 (98% Mn), 213 (83% Mn), 231 (×2, 45% O), 256 (90% Mn), 258 (70% O), 276 (×2, 93% O), 289 (100% O), 332 (84% O), 344 (57% Mn), 345 (×2, 65% O), 350 (63% Mn), 378 (100% O), 394 (100% O), 417 (69% O), 453 (83% O), 477 (×2, 96% O), 485 (×2, 67% O), 506 (90% O), 560 (×2, 100% O), 584 (79% O), 591 (×2, 73% O), 607 (98% O), 641 (86% O), 648 (100% O). In a polar crystal these are the transverse frequencies.", "Each element's frequency in cm⁻¹, if one of its atoms moved in every primitive cell, all in step, with the other atoms held, as a root mean square over sites and directions: Zn 195, Mn 293 and O 446. The root mean square of all the frequencies at Γ, with the three acoustic ones as zero, is 379 cm⁻¹."]}, "run_times": {"this_calculation": ["VASP, optB86b-vdW forces in one displaced cell for Γ phonons, 11 runs (14 atoms, 144 k-points, spin-polarised): 6.3 to 8.8 min each on 16 vCPUs, summing to 83 min."]}}